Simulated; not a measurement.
{"formula": "Ca2PdPt3Sb4", "space_group": "P-4m2", "property": "plasma frequency and Fermi velocity", "method": {"name": "r²SCAN", "program": "The DFT code and BoltzTraP2 26.3.1", "known_error": "In our tests on 28 metals, its plasma frequencies missed the measured ones by 13% in the median and were mostly too high, most of all in the magnets Fe and FeSn, at 1.7 and 2.6 times the measured."}, "notes": ["BoltzTraP2 interpolated the bands from 594 irreducible k-points. The sums over the Fermi surface are at 300 K, without spin–orbit coupling. The plasma frequency is Drude's, unscreened. All electrons are taken to have one mean free path λ, which isn't calculated. Correlations that make electrons heavier are left out."], "values": {"plasma_frequency_eV": 4.05, "rms_fermi_velocity_1e5_m_per_s": 5.9, "resistivity_times_mean_free_path_1e-16_ohm_m2": 19.3, "lowest_plasma_frequency_eV": 3.55, "highest_plasma_frequency_eV": 4.28, "resistivity_times_mean_free_path_along_best_axis_1e-16_ohm_m2": 17.1, "resistivity_times_mean_free_path_along_worst_axis_1e-16_ohm_m2": 25.7}, "structure": {"cell": {"a": 4.597, "c": 10.727}, "sites": [["Ca", "2g", 0, 0.5, 0.2317], ["Pd", "1a", 0, 0, 0], ["Pt", "1b", 0.5, 0.5, 0], ["Pt", "2g", 0, 0.5, 0.6291], ["Sb", "1c", 0.5, 0.5, 0.5], ["Sb", "1d", 0, 0, 0.5], ["Sb", "2g", 0, 0.5, 0.8705]], "relaxed_in": "r²SCAN", "starting_structure": "a calculated one from the Alexandria database"}, "ground_state": {"method": "r²SCAN", "program": "dft", "energy_above_hull_meV_per_atom": 72, "magnetic_order": "none"}, "notes_on_the_results": {"notes": ["The plasma frequency is 4.28 eV in the ab plane and 3.55 along c, with a root mean square of 4.05. On their own k-mesh, these sums have 0.41 states per eV and atom at the Fermi level.", "The resistivity times λ is 17.1 × 10⁻¹⁶ Ω m² in the ab plane and 25.7 along c, with a harmonic mean of 19.3."]}, "run_times": {"this_property": ["r²SCAN single point with band energies (10 atoms, 196 k-points, bands at 40 k-points): 30 s on 4 vCPUs (AMD EPYC).", "r²SCAN single point with band energies, 6 runs (10 atoms, 196 k-points): from 15 s (bands at 105 k-points) to 41 s (bands at 594 k-points) on 16 vCPUs (AMD EPYC), summing to 3.4 min.", "BoltzTraP2, band interpolation and Boltzmann transport, 4 runs (10 atoms, 5 bands): from 6 s (40 irreducible k-points) to 9 s (228 irreducible k-points) on 4 vCPUs (Intel Xeon), summing to 28 s.", "Together these used 57 vCPU-minutes."]}}